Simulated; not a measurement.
{"material": "amorphous SiO₂/largely crystalline HfO₂ with an oxide layer of 75% V and 25% La", "family": "dipole layers between amorphous silica and largely crystalline hafnia", "design": {"dopant": "La", "codopant": "V", "share": 75}, "added_cations_1e14_per_cm2": {"La": 1.81, "V": 5.44}, "method": "Learned potentials made this structure. NEP89 quenched the two films, and PET-MAD relaxed them, and then, with every mass set to 25 u, melted the middle of the stack at 5000 K, held it at 3200 K for 4.5 ps, cooled it to 1400 K in 9 ps and then to 100 K, and relaxed it. r²SCAN at 500 eV (PAW, Γ point, dipole correction) then relaxed it for up to 12 steps, towards 0.12 eV/Å. Atoms tagged 0 stayed where the potentials put them, and those tagged 2 moved as one body. The undoped stacks' and crystalline oxides' values were calculated beforehand in the DFT code, with the same PAW files. A threshold shift is the vacuum step of a blank, which is the same stack with a layer of HfO₂, less this stack's.", "check_against_measurements": "This method missed its check: for six elements, differences between mean shifts were 0.32 V off, where 0.25 was allowed and predicting no change gives 0.44. That supports a large change's direction, and not its size. The other quantities are unchecked. No measured shift was compared for V.", "limits": "There is no silicon channel, gate metal or fixed charge, and the layer was put at the interface by hand. The potentials have no explicit long-range electrostatics. PET-MAD's energies favour large dipoles more than r²SCAN's do, so it probably exaggerates differences between layers. The slab's free faces can set its gap. The melt's height is fixed by an assumed volume for each oxide, which the added thickness mostly repeats.", "note": "This is one small glass. Its step scatters from glass to glass by 0.6 to 1.2 V, depending on the layer, so only the mean of many is a prediction. A state's shares are as the DFT code divides it among the atoms, and another division would give other shares.", "zero_of_the_shifts": "The blank only adds HfO₂ to HfO₂, which should shift nothing, yet its vacuum step lies 0.26 ± 0.05 V from that of the stack with no layer, for an unknown cause. So the zero of these shifts is unsure by about that much, and those from the blank were mostly more negative than the measured ones.", "threshold_shift_of_all_cells_V": {"mean": -0.343, "standard_error": 0.073, "cells": 127, "mean_from_the_stack_with_no_layer": -0.077}, "r2SCAN": {"vacuum_step_hafnia_less_silica_eV": -1.282, "slab_gap_eV": 1.804, "highest_filled_state_shares": {"O": 0.93, "Si": 0.0, "Hf": 0.03, "V": 0.01, "La": 0.02}, "lowest_empty_state_shares": {"O": 0.23, "Si": 0.0, "Hf": 0.03, "V": 0.73, "La": 0.0}, "threshold_shift_V": -0.107, "largest_force_left_eV_per_angstrom": 0.188, "dopants": {"La": {"effective_coordination_number": 6.03, "oxygen_bond_angstrom": 2.474, "share_of_its_oxygens_on_Si": 0.07, "share_of_its_oxygens_on_Hf": 0.64}, "V": {"effective_coordination_number": 3.98, "oxygen_bond_angstrom": 1.73, "share_of_its_oxygens_on_Si": 0.09, "share_of_its_oxygens_on_Hf": 0.57}}, "Si_O_Si_bridges": 46, "oxygens_on_one_Si": 4, "O_O_bonds": 0}, "structure_from_the_learned_potentials": {"cell_angstrom": [10.5, 10.5, 30.0], "elements": "O O O Si O O Si Si O O O O O O Si O O Si Si O O O Si O O Si Si Si Si O O O Si Si O O O O O O O O O Si O Si O O O O O O Si Si Si O Si O Si O Si O O Si O Si Si O O O O O O O Hf O O O Hf O O O Hf O O O O Hf Hf Hf O Hf Hf Hf O Hf Hf O Hf O Hf Hf O O O Hf Hf O O O O O Hf O O O Hf O O O Hf Hf O Hf O Hf Hf O O O O O O O O O Hf O O O O O O O V O O O O V O O V O V O O O O O O O O O O La O La V V", "tags": "00101011101100111000011000001111010101111000110011001100011111110000110021212221121112122211212111211121221221111212221222212111111222112222121211111111111111111111111111", "positions_angstrom": [[1.993, 1.491, 8.925], [4.124, 2.274, 7.528], [2.019, 9.173, 12.194], [9.264, 4.665, 6.004], [8.516, 8.591, 9.802], [5.684, 2.677, 5.497], [4.987, 9.128, 9.264], [3.814, 3.905, 11.284], [8.831, 3.306, 9.755], [8.797, 4.752, 7.559], [1.627, 8.396, 20.766], [0.976, 5.725, 9.72], [2.145, 7.383, 7.988], [10.11, 0.345, 8.681], [6.545, 5.239, 10.809], [10.039, 8.701, 12.729], [3.635, 3.4, 9.765], [0.971, 0.713, 7.918], [4.201, 2.12, 5.923], [4.209, 0.537, 5.56], [8.827, 8.846, 6.014], [4.137, 2.692, 12.286], [8.749, 10.141, 9.254], [0.707, 1.694, 6.635], [6.186, 9.282, 5.993], [2.077, 8.446, 6.756], [9.853, 7.606, 6.324], [4.667, 9.713, 6.381], [4.99, 1.386, 12.704], [3.13, 3.527, 16.349], [9.99, 10.269, 15.056], [6.713, 4.72, 9.261], [0.854, 7.152, 8.953], [8.934, 3.603, 11.359], [7.365, 2.613, 7.628], [5.028, 4.988, 11.3], [4.688, 10.034, 7.97], [3.605, 9.058, 10.101], [1.051, 6.667, 12.205], [0.662, 8.24, 10.178], [4.188, 0.065, 12.267], [10.065, 7.369, 7.95], [2.804, 2.816, 5.35], [7.881, 3.848, 8.545], [8.356, 0.549, 10.498], [7.958, 0.977, 11.996], [1.689, 9.894, 7.36], [1.978, 3.761, 7.626], [10.284, 4.41, 11.681], [6.977, 6.797, 10.958], [3.549, 8.567, 6.08], [7.71, 10.076, 8.017], [3.564, 9.19, 11.73], [1.052, 5.323, 11.309], [2.926, 2.761, 8.495], [8.186, 3.61, 5.331], [1.425, 3.113, 6.241], [5.872, 7.794, 8.804], [9.195, 9.394, 13.943], [8.135, 10.332, 13.113], [6.985, 8.097, 10.018], [6.12, 9.456, 10.439], [6.426, 1.488, 11.986], [0.777, 8.215, 11.819], [9.304, 6.249, 5.587], [7.235, 2.443, 6.005], [7.643, 9.903, 6.406], [7.726, 0.898, 5.715], [7.602, 4.451, 11.746], [2.408, 4.556, 11.696], [0.268, 4.088, 5.671], [0.856, 7.983, 5.772], [8.311, 4.841, 24.616], [6.609, 6.262, 18.929], [1.767, 3.088, 24.24], [6.841, 8.255, 20.592], [8.309, 1.342, 24.612], [0.295, 10.089, 22.855], [9.682, 8.338, 23.142], [1.298, 10.033, 18.904], [3.718, 9.004, 18.619], [0.293, 3.09, 22.853], [5.61, 8.243, 18.933], [9.125, 10.032, 18.996], [9.384, 1.204, 20.966], [3.018, 10.096, 22.657], [4.272, 6.442, 19.103], [1.767, 10.089, 24.243], [1.768, 6.588, 24.236], [7.018, 6.589, 24.244], [4.301, 1.398, 21.028], [0.094, 1.167, 19.262], [4.434, 8.341, 23.139], [2.906, 9.985, 20.339], [3.062, 8.341, 24.609], [7.832, 10.095, 20.591], [7.989, 6.558, 20.547], [7.332, 2.796, 18.633], [7.014, 3.088, 24.241], [6.181, 10.223, 19.193], [8.198, 3.055, 20.583], [0.099, 5.008, 19.187], [0.619, 1.34, 24.669], [10.406, 8.52, 17.258], [3.062, 4.838, 24.607], [9.681, 1.339, 23.141], [8.891, 9.774, 16.708], [5.87, 8.343, 24.669], [5.543, 3.088, 22.851], [4.993, 1.788, 17.128], [9.332, 8.34, 20.998], [1.339, 6.683, 18.973], [5.556, 1.604, 19.231], [3.02, 6.591, 22.653], [4.281, 5.069, 21.072], [5.546, 6.591, 22.854], [4.429, 1.338, 23.141], [0.62, 4.842, 24.666], [9.306, 6.628, 19.046], [8.269, 10.089, 22.658], [7.017, 10.089, 24.241], [9.679, 4.84, 23.142], [8.312, 8.339, 24.614], [2.789, 2.816, 20.429], [0.621, 8.336, 24.667], [2.771, 6.686, 20.512], [0.08, 8.326, 19.321], [9.837, 3.075, 19.394], [5.393, 5.261, 16.588], [1.587, 1.298, 20.753], [6.808, 4.687, 20.69], [8.268, 6.589, 22.658], [0.296, 6.588, 22.847], [5.869, 4.839, 24.666], [6.913, 1.487, 20.795], [9.414, 4.933, 20.958], [4.432, 4.839, 23.137], [5.868, 1.338, 24.667], [3.015, 3.085, 22.654], [3.06, 1.341, 24.617], [5.795, 7.328, 14.684], [8.265, 3.093, 22.657], [4.172, 8.342, 20.99], [5.548, 10.09, 22.848], [3.831, 5.132, 15.997], [2.913, 6.319, 16.662], [2.312, 0.912, 16.425], [8.926, 2.262, 12.256], [7.849, 3.166, 15.99], [5.31, 5.07, 19.659], [3.863, 5.492, 14.256], [8.461, 8.38, 15.024], [8.663, 2.987, 17.34], [4.36, 7.873, 12.283], [5.555, 0.654, 15.881], [4.604, 3.565, 19.131], [3.182, 8.132, 14.651], [5.202, 1.377, 14.308], [9.571, 1.418, 17.342], [7.184, 0.36, 16.174], [7.134, 8.385, 17.498], [9.54, 4.542, 17.394], [1.673, 2.681, 18.474], [1.801, 4.656, 20.403], [4.699, 9.791, 16.12], [2.337, 8.875, 16.72], [3.509, 1.192, 18.906], [7.46, 6.544, 16.326], [2.962, 2.07, 17.341], [4.332, 7.199, 13.926]]}, "structure_after_r2SCAN": {"cell_angstrom": [10.5, 10.5, 30.0], "elements": "O O O Si O O Si Si O O O O O O Si O O Si Si O O O Si O O Si Si Si Si O O O Si Si O O O O O O O O O Si O Si O O O O O O Si Si Si O Si O Si O Si O O Si O Si Si O O O O O O O Hf O O O Hf O O O Hf O O O O Hf Hf Hf O Hf Hf Hf O Hf Hf O Hf O Hf Hf O O O Hf Hf O O O O O Hf O O O Hf O O O Hf Hf O Hf O Hf Hf O O O O O O O O O Hf O O O O O O O V O O O O V O O V O V O O O O O O O O O O La O La V V", "tags": "00101011101100111000011000001111010101111000110011001100011111110000110021212221121112122211212111211121221221111212221222212111111222112222121211111111111111111111111111", "positions_angstrom": [[1.993, 1.491, 8.925], [4.124, 2.274, 7.528], [2.126, 8.94, 12.202], [9.264, 4.665, 6.004], [8.542, 8.654, 9.845], [5.684, 2.677, 5.497], [5.009, 9.094, 9.226], [3.807, 4.003, 11.282], [8.837, 3.304, 9.743], [8.797, 4.752, 7.559], [1.68, 9.094, 20.644], [0.917, 5.728, 9.719], [2.145, 7.383, 7.988], [10.11, 0.345, 8.681], [6.598, 5.272, 10.802], [10.1, 8.978, 12.596], [3.582, 3.424, 9.791], [0.971, 0.713, 7.918], [4.201, 2.12, 5.923], [4.209, 0.537, 5.56], [8.827, 8.846, 6.014], [4.04, 2.809, 12.342], [8.735, 10.189, 9.248], [0.707, 1.694, 6.635], [6.186, 9.282, 5.993], [2.077, 8.446, 6.756], [9.853, 7.606, 6.324], [4.667, 9.713, 6.381], [4.843, 1.435, 12.616], [3.286, 3.872, 16.046], [9.899, 10.745, 14.754], [6.735, 4.74, 9.261], [0.854, 7.152, 8.953], [8.958, 3.582, 11.345], [7.365, 2.613, 7.628], [5.088, 4.997, 11.288], [4.688, 10.034, 7.97], [3.618, 8.931, 10.033], [0.718, 6.662, 12.19], [0.706, 8.272, 10.14], [4.001, 0.214, 11.997], [10.065, 7.369, 7.95], [2.804, 2.816, 5.35], [7.881, 3.848, 8.545], [8.238, 0.654, 10.404], [7.812, 1.024, 11.907], [1.689, 9.894, 7.36], [1.978, 3.761, 7.626], [10.398, 4.229, 11.657], [7.001, 6.836, 10.953], [3.549, 8.567, 6.08], [7.71, 10.076, 8.017], [3.602, 9.201, 11.639], [1.006, 5.336, 11.307], [2.926, 2.761, 8.495], [8.186, 3.61, 5.331], [1.425, 3.113, 6.241], [5.941, 7.798, 8.774], [9.214, 9.653, 13.78], [7.965, 10.315, 12.953], [7.014, 8.136, 10.017], [6.111, 9.48, 10.404], [6.29, 1.566, 11.922], [0.752, 8.228, 11.773], [9.304, 6.249, 5.587], [7.235, 2.443, 6.005], [7.643, 9.903, 6.406], [7.726, 0.898, 5.715], [7.701, 4.538, 11.731], [2.479, 4.816, 11.689], [0.268, 4.088, 5.671], [0.856, 7.983, 5.772], [8.386, 5.556, 24.405], [6.72, 6.978, 18.663], [1.842, 3.804, 24.029], [6.914, 8.964, 20.276], [8.384, 2.057, 24.401], [0.371, 10.805, 22.644], [9.757, 9.054, 22.93], [1.377, 10.721, 18.779], [3.702, 9.562, 18.578], [0.369, 3.806, 22.642], [5.764, 8.992, 18.507], [9.23, 10.726, 18.776], [9.474, 1.914, 20.742], [3.094, 10.812, 22.446], [4.405, 7.15, 18.829], [1.843, 10.805, 24.031], [1.843, 7.303, 24.025], [7.094, 7.304, 24.033], [4.396, 2.116, 20.829], [0.198, 1.866, 19.029], [4.509, 9.056, 22.927], [2.969, 10.693, 20.195], [3.137, 9.057, 24.397], [7.923, 10.791, 20.368], [8.041, 7.277, 20.331], [7.45, 3.468, 18.412], [7.09, 3.804, 24.03], [6.318, 10.925, 18.934], [8.305, 3.752, 20.363], [0.195, 5.735, 18.998], [0.694, 2.056, 24.457], [10.591, 9.181, 17.1], [3.137, 5.554, 24.395], [9.757, 2.055, 22.93], [8.995, 10.256, 16.518], [5.946, 9.058, 24.458], [5.619, 3.804, 22.639], [5.116, 2.211, 16.899], [9.379, 9.065, 20.812], [1.458, 7.441, 18.774], [5.658, 2.291, 19.041], [3.095, 7.306, 22.441], [4.393, 5.8, 20.817], [5.621, 7.306, 22.643], [4.504, 2.054, 22.93], [0.696, 5.557, 24.455], [9.402, 7.345, 18.864], [8.345, 10.805, 22.446], [7.092, 10.805, 24.029], [9.755, 5.555, 22.93], [8.387, 9.055, 24.403], [2.888, 3.52, 20.21], [0.696, 9.052, 24.456], [2.93, 7.478, 20.288], [0.173, 9.049, 19.196], [9.951, 3.791, 19.166], [5.468, 5.69, 16.645], [1.673, 2.035, 20.547], [6.895, 5.382, 20.398], [8.343, 7.305, 22.447], [0.371, 7.304, 22.636], [5.945, 5.555, 24.454], [7.005, 2.188, 20.59], [9.494, 5.638, 20.751], [4.508, 5.554, 22.925], [5.943, 2.054, 24.456], [3.09, 3.8, 22.442], [3.136, 2.056, 24.405], [6.14, 7.689, 14.651], [8.341, 3.808, 22.445], [4.237, 9.044, 20.857], [5.623, 10.806, 22.637], [3.966, 5.508, 15.924], [2.925, 6.615, 16.555], [2.471, 1.246, 16.269], [8.816, 2.255, 12.247], [7.951, 3.907, 15.8], [5.387, 5.765, 19.371], [4.109, 5.926, 14.209], [8.71, 8.637, 14.96], [8.784, 3.66, 17.139], [4.636, 8.102, 12.265], [5.628, 0.897, 15.842], [4.667, 4.214, 18.915], [3.577, 8.615, 14.686], [5.007, 1.178, 14.218], [9.671, 2.127, 17.108], [7.278, 0.89, 15.902], [7.486, 9.0, 17.301], [9.621, 5.266, 17.207], [1.785, 3.202, 18.184], [1.901, 5.333, 20.118], [5.094, 9.954, 16.544], [2.448, 9.165, 16.689], [3.642, 1.772, 18.724], [7.737, 6.915, 16.287], [3.056, 2.488, 17.119], [4.65, 7.602, 13.947]]}, "run_times": ["melt and quench of 2 cells with the learned potential PET-MAD, 64 runs (170 atoms): 3,049 to 9,246 s each on 4 vCPUs (AMD EPYC).", "r²SCAN relaxation, 128 runs (170 atoms): 120 to 1,245 s each on 16 vCPUs (AMD EPYC, Intel Xeon).", "HSE06 single point, 4 runs (170 atoms): 857 to 1,393 s each on 16 vCPUs (AMD EPYC, Intel Xeon)."]}